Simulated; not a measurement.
{"formula": "Ca6Sb2AsP", "space_group": "P2_1/c", "property": "point defect", "of": {"defect": "P vacancy"}, "method": {"name": "HSE06 supercell at one k-point, with the atoms held where r²SCAN+rVV10 left them after a search in PBEsol, and corrected for its size", "program": "VASP 6.6.1, with our DFT code for the band gap and the permittivities, and pydefect 0.10.1 for the correction", "known_error": "Seven anion vacancies' levels were 0.5 eV from measured ones on average."}, "notes": ["Charges from +3 to +1 were calculated, in a supercell of 60 atoms whose images lie 10.8 Å apart. There, at one mean-value k-point, away from Γ, VASP relaxed six defect structures with PBEsol, and then, with r²SCAN+rVV10, the best at each charge that the defect held. A relaxation stops, often at its first step in the second functional, once it is predicted to gain under 4 meV more in the first or 8 meV in the second, and that gain is counted. One that runs out of steps may have up to 50 meV left. The size correction (after Kumagai and Oba) uses a static permittivity of 16 to 28 by axis.", "The remaining notes are on the crystal's structure and ground state.", "The gap in r²SCAN+rVV10 is typically 20 to 30% too narrow, by our tests."], "caution": "Some of these results are doubtful; see the notes after them.", "structure": {"cell": {"a": 7.446, "b": 7.862, "c": 12.933, "beta": 125.13}, "sites": [["Ca", "4e", 0.1357, 0.1926, 0.4413], ["Ca", "4e", 0.251, 0.6976, 0.4402], ["Ca", "4e", 0.3712, 0.0525, 0.2526], ["Sb", "4e", 0.2296, 0.0696, 0.7498], ["As", "2a", 0, 0, 0], ["P", "2d", 0.5, 0, 0.5]], "relaxed_in": "r²SCAN+rVV10", "starting_structure": "a calculated one from the Alexandria database"}, "values": {"host_band_gap_eV": 1.69, "stable_charges": [3, 2, 1, 0], "further_charges_may_be_stable": true, "transition_levels": [{"charges": "+3/+2", "above_valence_band_eV": 0.12, "below_conduction_band_eV": 1.57}, {"charges": "+2/+1", "above_valence_band_eV": 0.76, "below_conduction_band_eV": 0.94}, {"charges": "+1/0", "above_valence_band_eV": null, "below_conduction_band_eV": null}]}, "ground_state": {"method": "r²SCAN+rVV10", "program": "our DFT code", "energy_above_hull_meV_per_atom": 13, "magnetic_order": "none"}, "notes_on_the_results": {"notes": ["VASP then ran HSE06 on three of the defect's structures and on the perfect cell, with the atoms held. Those are the states that were stable in r²SCAN or might become so, and the hybrid hasn't tested any other charge. The valence-band top is the perfect cell's highest level, moved by r²SCAN's step from its k-point to the true top, and the gap of 1.7 eV is HSE06's by our DFT code. These values leave out spin–orbit coupling, which narrows the ground state's gap by 0.07 eV.", "As the Fermi level rises through the gap, the defect's charge goes from +3 to +2, then +1, then 0. (+3/+2) lies 0.12 eV above the valence-band top and 1.57 eV below the conduction-band bottom. (+2/+1) lies 0.76 eV above the valence-band top and 0.94 eV below the conduction-band bottom. (+1/0) isn't settled: at a charge of 0, its electron might trap itself in so polar a crystal, and no distortion that would trap it was calculated. It isn't known whether the defect can turn negative.", "Counting from the valence-band top, the study from r²SCAN+rVV10's energies, in the same gap, has (+3/+2) at 0.00 eV; (+2/+1) at 0.77 eV; (+1/0) not settled.", "At a charge of +3, its 6 nearest Ca (at first 2.79 to 2.84 Å away) move about 0.15 Å outwards. At a charge of +2, with one unpaired electron, its 6 nearest Ca (at first 2.79 to 2.84 Å away) move about 0.05 Å outwards. At a charge of +1, its 6 nearest Ca (at first 2.79 to 2.84 Å away) move by under 0.05 Å on average.", "That near the valence-band top, and at so high a charge, (+3/+2) may not lie in the gap at all, given the error of the correction for the cell's size."]}, "run_times": {"this_property": ["Our DFT code, r²SCAN single point (20 atoms, 18 k-points): 20 s on 4 vCPUs (AMD EPYC).", "Our DFT code, r²SCAN single point (20 atoms, 72 k-points): 15 s on 16 vCPUs (AMD EPYC).", "Our DFT code, r²SCAN single point with band energies (20 atoms, 18 k-points, bands at 53 k-points): 15 s on 16 vCPUs (AMD EPYC).", "Our DFT code, r²SCAN single point with band energies (20 atoms, 18 k-points, bands at 5 k-points): 20 s on 4 vCPUs (AMD EPYC).", "Our DFT code, HSE06 single point (20 atoms, 24 k-points): 3.8 min on 32 vCPUs (AMD EPYC).", "Our DFT code, r²SCAN single point with band energies (20 atoms, 36 k-points, bands at 4 k-points): 11 s on 16 vCPUs (AMD EPYC).", "Our DFT code, r²SCAN DFPT Γ-point phonons, permittivity and Born charges with their ground state (20 atoms, 36 k-points, further k-points of its own for the field's response): 3.1 min on 16 vCPUs (Intel Xeon).", "pydefect, finite-size charge corrections, 12 runs: 2 to 3 s each on 4 vCPUs (AMD EPYC), summing to 28 s.", "Its runs, timed or not, include those on the perfect crystal, and the semilocal search for the defect's structures."]}}